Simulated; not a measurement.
{"formula": "LiCe4Ge4", "space_group": "Pnma", "property": "a calculation that gave no result", "of": {"calculation": "relaxation and ground state"}, "method": {"name": "r²SCAN", "program": "dft"}, "structure": {"cell": {"a": 7.386, "b": 15.03, "c": 7.996}, "sites": [["Li", "4c", 0.1576, 0.25, 0.0295], ["Ce", "8d", 0.0199, 0.5975, 0.686], ["Ce", "8d", 0.1751, 0.6281, 0.1803], ["Ge", "4c", 0.0125, 0.25, 0.5778], ["Ge", "4c", 0.2755, 0.25, 0.3644], ["Ge", "8d", 0.1621, 0.0358, 0.9692]], "relaxed_in": null, "starting_structure": "a calculated one from the Materials Project"}, "notes_on_the_results": {"notes": ["It was stopped before it finished."]}, "run_times": {"relaxation_and_ground_state": ["The learned potential PET-MAD, first guess at the structure, which DFT may not use (36 atoms): 12 s on 4 vCPUs (Intel Xeon).", "r²SCAN single point, 11 runs (spin-polarised): from 9.5 min (36 atoms, 48 k-points, light settings) to 52 min (36 atoms, 18 k-points) on 16 vCPUs (Intel Xeon), summing to 4.8 h.", "r²SCAN single point, 12 runs (spin-polarised): from 14 min (36 atoms, 48 k-points, light settings) to 3.3 h (144 atoms, 16 k-points, light settings) on 32 vCPUs, summing to 12 h.", "r²SCAN relaxation, with its SCF unconverged, 2 runs (36 atoms, spin-polarised): 12 min (18 k-points) and 17 min (48 k-points) on 16 vCPUs (Intel Xeon).", "r²SCAN relaxation (36 atoms, 18 k-points, spin-polarised, 4 steps): 2.7 h on 16 vCPUs (Intel Xeon).", "r²SCAN relaxation (36 atoms, 48 k-points, spin-polarised, 14 steps): 3.1 h on 32 vCPUs (AMD EPYC).", "r²SCAN single point, with its SCF unconverged, 5 runs (36 atoms, spin-polarised): from 23 min (48 k-points, light settings) to 51 min (100 k-points) on 16 vCPUs (Intel Xeon), summing to 2.9 h.", "r²SCAN single point, with its SCF unconverged (144 atoms, 16 k-points, spin-polarised, light settings): 2.0 h on 32 vCPUs (Intel Xeon).", "r²SCAN single point (36 atoms, 48 k-points, light settings): 26 s on 16 vCPUs (Intel Xeon).", "r²SCAN single point, out of memory (144 atoms, 16 k-points, spin-polarised, light settings): 3 s on 32 vCPUs (Intel Xeon).", "r²SCAN single point with band energies, with its SCF unconverged, 8 runs (36 atoms, 100 k-points, spin-polarised): from 14 min (bands at 70 k-points) to 55 min (bands at 34 k-points) on 16 vCPUs, summing to 3.9 h.", "r²SCAN single point with band energies, 4 runs (36 atoms, 100 k-points, spin-polarised): from 44 min (bands at 34 k-points) to 81 min (bands at 32 k-points) on 32 vCPUs, summing to 4.4 h.", "Together these used 934 vCPU-hours."]}}